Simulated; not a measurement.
{"formula": "SiO2", "space_group": "I-42d", "property": "point defect", "of": {"defect": "interstitial H"}, "method": {"name": "HSE06 supercell at one k-point, with the atoms held where r²SCAN left them after a search in PBEsol, and corrected for its size", "program": "VASP 6.6.1, with our DFT code for the band gap and the permittivities, and pydefect 0.10.1 for the correction", "known_error": "Hydrogen's levels were 0.09 eV from measured ones on average in eight semiconductors, though in wide gaps it came out deep where a shallow state is also seen."}, "notes": ["Charges from +1 to −1 were calculated, in a supercell of 48 atoms whose images lie 9.9 Å apart. There, at one mean-value k-point, away from Γ, VASP relaxed ten defect structures with PBEsol, and then, with r²SCAN, the best at each charge that the defect held. A relaxation stops, often at its first step in the second functional, once it is predicted to gain under 4 meV more in the first or 8 meV in the second, and that gain is counted. One that runs out of steps may have up to 50 meV left. The size correction (after Kumagai and Oba) uses a static permittivity of 3.7 to 3.9 by axis.", "Only the nearest neighbours are listed, so longer bonds may be left out.", "The remaining notes are on the crystal's structure and ground state.", "A real form can lie above another if it is made at high pressure or temperature. DFT can also misrank two forms, as r²SCAN puts rutile above anatase, and hcp Co above bcc.", "The gap in r²SCAN is typically 20 to 30% too narrow, by our tests."], "caution": "Some of these results are doubtful; see the notes after them.", "values": {"host_band_gap_eV": 7.71, "stable_charges": [1, 0, -1], "transition_levels": [{"charges": "+1/0", "above_valence_band_eV": 5.02, "below_conduction_band_eV": 2.69}, {"charges": "0/-1", "above_valence_band_eV": 5.05, "below_conduction_band_eV": 2.66}]}, "structure": {"cell": {"a": 4.951, "c": 7.315}, "sites": [["Si", "4a", 0, 0, 0], ["O", "8d", 0.0972, 0.25, 0.125]], "relaxed_in": "r²SCAN", "starting_structure": "a calculated one from the Materials Project"}, "ground_state": {"method": "r²SCAN", "program": "our DFT code", "energy_above_hull_meV_per_atom": 6, "magnetic_order": "none"}, "notes_on_the_results": {"notes": ["VASP then ran HSE06 on three of the defect's structures and on the perfect cell, with the atoms held. Those are the states that were stable in r²SCAN or might become so, and the hybrid hasn't tested any other charge. The valence-band top is the perfect cell's highest level, moved by r²SCAN's step from its k-point to the true top, and the gap of 7.7 eV is HSE06's by our DFT code.", "As the Fermi level rises through the gap, the defect's charge goes from +1 to 0, then −1. (+1/0) lies 5.02 eV above the valence-band top and 2.69 eV below the conduction-band bottom. (0/−1) lies 5.05 eV above the valence-band top and 2.66 eV below the conduction-band bottom.", "Counting from the valence-band top, the study from r²SCAN's energies, in the same gap, has (+1/0) at 4.87 eV; (0/−1) at 5.09 eV.", "At a charge of +1, it has 1 O at 1.00 Å. At a charge of 0, with one unpaired electron and 84% of the atoms' spin on one H, it has 6 O at 2.53 to 3.00 Å and 2 Si at 3.01 to 3.06 Å. At a charge of −1, it has 1 Si at 1.53 Å.", "At a charge of +1 at least one starting structure didn't settle, or rearranged the whole cell, and is left out.", "The charge 0 is stable by only 0.02 eV, which is within this method's error, so it may not be stable at all. HSE06 often makes so wide a gap too narrow, by a few tenths of an eV or, in the widest, by over 2 eV, so levels may lie further from one edge or both than is given, and one just inside the true gap may be missed.", "The remaining notes are on the crystal's structure and ground state.", "The crystal lies 6 meV per atom above another structure of this formula, a measured one (COD 9005017) in space group P3_221."]}, "run_times": {"this_property": ["Our DFT code, r²SCAN single point (6 atoms, 5×5×5 k-mesh): 5 s on 4 vCPUs (AMD EPYC).", "Our DFT code, HSE06 single point (6 atoms, 75 k-points): 6 s on 16 vCPUs (AMD EPYC).", "Our DFT code, r²SCAN single point with band energies (6 atoms, 6×6×6 k-mesh, bands at 4 k-points): 5 s on 4 vCPUs (AMD EPYC).", "Our DFT code, r²SCAN DFPT Γ-point phonons, permittivity and Born charges with their ground state (6 atoms, 5×5×5 k-mesh, further k-points of its own for the field's response): 15 s on 4 vCPUs (AMD EPYC).", "pydefect, finite-size charge corrections, 12 runs: 2 to 3 s each on 4 vCPUs (AMD EPYC), summing to 29 s.", "Its runs, timed or not, include those on the perfect crystal, and the semilocal search for the defect's structures."]}}